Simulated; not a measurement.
{"formula": "TiF4", "space_group": "I4/mmm", "property": "refractive index and optical absorption", "method": {"name": "r²SCAN+rVV10 by independent particles, moved to HSE06's gap, without excitons, local fields, phonons or spin–orbit coupling", "program": "dft", "known_error": "In our tests on 54 crystals with direct gaps over 1.2 eV, it missed the refractive index measured below the gap by 3% on average, while Abbe numbers were about a quarter too high, and absorption near the edge was often only half the measured."}, "notes": ["Local fields would lower the index and the absorption most for light polarised perpendicular to its layers. In our tests on four layered semiconductors, that index less the one within the layers was 0.2 to 0.6 too high, so a large birefringence may be half the real one, and a small one many times too small or of the wrong sign.", "The onsets share the error of HSE06's gap. We have no test on such crystals, and in our tests on other compounds of early transition metals HSE06 was usually wider than the measured gap, mostly an edge of absorption, by 0.4 to 1.0 eV.", "The remaining notes are on the crystal's structure and ground state.", "The gap of a halide in r²SCAN+rVV10 is typically 25 to 35% too narrow, by our tests."], "caution": "The crystal's structure or ground state is in some doubt; see the notes after the results.", "structure": {"cell": {"a": 3.871, "c": 7.843}, "sites": [["Ti", "2a", 0, 0, 0], ["F", "4c", 0, 0.5, 0], ["F", "4e", 0, 0, 0.2269]], "relaxed_in": "r²SCAN+rVV10", "starting_structure": "a calculated one from the Alexandria database"}, "values": {"refractive_index_at_long_wavelengths": 1.69, "electronic_permittivity": 2.86, "refractive_index_at_589_nm": 1.72, "refractive_index_at_589_nm_by_polarisation": {"across c": 1.62, "along c": 1.9}, "birefringence_at_long_wavelengths": 0.254, "birefringence_at_589_nm": 0.274, "abbe_number": 37, "onset_of_direct_absorption_at_1_per_μm_eV": 6.14, "onset_above_band_gap_eV": 1.13, "onset_of_direct_absorption_at_10_per_μm_eV": 6.49, "direct_absorption_at_589_nm_per_μm": 0, "efficiency_of_an_ideal_solar_cell_0.5_μm_thick_by_direct_absorption_percent": 0.0}, "ground_state": {"method": "r²SCAN+rVV10", "program": "dft", "energy_above_hull_meV_per_atom": 48, "magnetic_order": "none"}, "notes_on_the_results": {"notes": ["Every transition is moved up by 1.57 eV, which makes the least direct gap 5.05 eV, as in HSE06. The band gap in HSE06 is 5.01 eV, and without phonons nothing is absorbed between the two.", "The transition across r²SCAN+rVV10's least direct gap, at Γ, is forbidden or nearly so: its Kane energy 2|p|²/m is under 0.01 eV. The first transition at that point whose mean Kane energy is 1 eV or more lies 1.42 eV higher.", "Direct absorption that is under 1 per μm, but can still matter in a thick piece, begins at the least direct gap of 5.05 eV.", "Some polarisation reaches 1 per μm at 6.05 eV, and at 6.43 eV all of them do, a spread of 0.38 eV. By axis, it is first reached at 6.05 eV across c and 6.43 eV along c.", "Up to 12 eV, the mean ε₂, smoothed by 0.1 eV, has peaks of 6.8 at 7.0 eV, 5.0 at 7.6 eV and 5.7 at 10.7 eV.", "The remaining notes are on the crystal's structure and ground state.", "The crystal lies 48 meV per atom above another structure of this formula, one from our own calculations in space group P-42_1m.", "Another structure of this formula, one from the Materials Project in space group Pnma, lies 39 meV per atom below the crystal."]}, "run_times": {"this_property": ["HSE06 single point with band energies (5 atoms, 75 k-points, bands at 5 k-points): 5 s on 16 vCPUs (Intel Xeon).", "r²SCAN+rVV10 single point with independent-particle optics (5 atoms, 245 k-points, 40 bands, k·p interpolation between the k-points): 17 s on 4 vCPUs (Intel Xeon).", "r²SCAN+rVV10 single point with independent-particle optics (5 atoms, 245 k-points, 1 k-point for the optics, 14 empty bands): 7 s on 4 vCPUs (Intel Xeon).", "Together these used 2.9 vCPU-minutes."]}}